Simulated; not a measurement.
{"formula": "Ag5In2F12", "space_group": "C2/m", "property": "electric field gradients and quadrupole couplings", "method": {"name": "r²SCAN", "program": "dft", "known_error": "In our tests on 74 crystals, none a known magnet or with a U, 83 quadrupole couplings lay typically 10% from the measured ones, but small ones can be far off, and in four salts with nearly degenerate d orbitals Fe's Mössbauer splittings were mostly 1.6 to 3 times too large."}, "notes": ["The gradients are for atoms at rest. Vzz is the tensor's principal value of largest size. A coupling is the size of eQVzz/h, for the isotope's tabulated quadrupole moment Q (Stone, IAEA, INDC(NDS)-0833, 2021). A site's number counts its element's sites in the structure's order.", "Spin–orbit coupling is left out, which can move the gradients at and beside In. In our tests it moved some heavy elements' by next to nothing, and Bi's in Bi₂Se₃ by over half.", "The gradients are those of the magnetic state, whose order, uneven filling of the orbitals or slight distortion can give a site a gradient or an asymmetry that the structure's symmetry forbids. Where it makes a site's atoms differ, the largest is given. An NQR line leaves out the hyperfine field of that order, which would split it.", "The remaining notes are on the crystal's structure and ground state.", "r²SCAN can choose the wrong magnetic order, or give one to a crystal that really has none."], "caution": "Some of these results are doubtful; see the notes after them.", "structure": {"cell": {"a": 10.137, "b": 6.574, "c": 8.71, "beta": 91.14}, "sites": [["Ag", "2a", 0, 0, 0], ["Ag", "4i", 0.3254, 0, 0.1218], ["Ag", "4i", 0.2513, 0, 0.8105], ["In", "4h", 0, 0.2463, 0.5], ["F", "4i", 0.1087, 0, 0.4132], ["F", "4i", 0.395, 0, 0.5866], ["F", "8j", 0.1281, 0.2361, 0.0799], ["F", "8j", 0.117, 0.2467, 0.6931]], "relaxed_in": "r²SCAN", "starting_structure": "a calculated one from the Alexandria database"}, "values": {"sites": {"Ag1": {"Vzz_1e21_V_per_m2": -2.29, "asymmetry": 0.83}, "Ag2": {"Vzz_1e21_V_per_m2": 4.26, "asymmetry": 0.77}, "Ag3": {"Vzz_1e21_V_per_m2": 5.16, "asymmetry": 0.03}, "In": {"Vzz_1e21_V_per_m2": 10.1, "asymmetry": 0.61, "Vzz_axis": "at 90° to its shortest bond (to F)", "isotope": "115In", "quadrupole_coupling_size_MHz": 188, "highest_NQR_line_MHz": 30.4}, "F1": {"Vzz_1e21_V_per_m2": -7.95, "asymmetry": 0.79}, "F2": {"Vzz_1e21_V_per_m2": -8.12, "asymmetry": 0.57}, "F3": {"Vzz_1e21_V_per_m2": 12.3, "asymmetry": 0.17}, "F4": {"Vzz_1e21_V_per_m2": 9.98, "asymmetry": 0.53}}}, "ground_state": {"method": "r²SCAN", "program": "dft", "energy_above_hull_meV_per_atom": 61, "magnetic_order": "antiferromagnetic"}, "notes_on_the_results": {"notes": ["By Löwdin's projections, In's p orbital along the axis of Vzz holds 0.29 electrons, and the two across it 0.33 each on average. These counts move charge from anions to cations, so they compare only between sites with like neighbours, and to about 0.03 electron. In our tests an imbalance of under 0.2 electron followed the gradient poorly.", "Where the asymmetry is near 1, Vzz's sign and axis say little.", "The remaining notes are on the crystal's structure and ground state.", "The crystal's relaxation moved far from the starting structure.", "Without a U, the gap in r²SCAN of a compound with moments on an open d shell can be several times too narrow."]}, "run_times": {"this_property": ["r²SCAN single point with electric field gradients (38 atoms, 72 k-points, spin-polarised): 84 s on 16 vCPUs (AMD EPYC).", "r²SCAN single point (38 atoms, 72 k-points, spin-polarised): 80 s on 16 vCPUs (AMD EPYC).", "Together these used 44 vCPU-minutes."]}}